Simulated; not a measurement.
{"formula": "NiO", "space_group": "Fm-3m", "property": "core-level binding energy in X-ray photoemission", "of": {"line": "O 1s"}, "method": {"name": "HSE06 without the valence electrons' spin–orbit coupling, with a core electron taken out of one atom in a supercell of 64 atoms, and the valence electrons relaxed (ΔSCF)", "program": "dft", "known_error": "In our tests without moments, this calculation in HSE06 missed 25 measured lines of B to Ti by 0.45 eV on average, mostly on the low side."}, "notes": ["The spins were started in the crystal's antiferromagnetic order, but without its U.", "Counted from the valence band's top, an energy tells as much of that top as of the atom's charge, and a spectrum that is counted from the Fermi level would lie higher.", "The energies are the calculation's own, with no measured line to set their scale. In the supercell, the DFT code's search for a lower state of the electrons was off. Satellites, vibrations and surfaces are left out.", "The remaining notes are on the crystal's structure and ground state.", "In our tests on oxides of divalent Mn or Ni, the gap in r²SCAN with a U was mostly too narrow, by up to 1.8 eV.", "r²SCAN+U can choose the wrong magnetic order, or give one to a crystal that really has none."], "caution": "The crystal's structure or ground state is in some doubt; see the notes after the results.", "structure": {"cell": {"a": 4.183}, "sites": [["Ni", "4a", 0, 0, 0], ["O", "4b", 0.5, 0.5, 0.5]], "relaxed_in": "r²SCAN+U (U = 2.4 eV on Ni)", "starting_structure": "a measured one from the Crystallography Open Database"}, "values": {"binding_energy_from_the_valence_band_top_eV": 527.39, "counted_from": "the valence band's top"}, "ground_state": {"method": "r²SCAN+U", "program": "dft", "energy_above_hull_meV_per_atom": 0, "magnetic_order": "antiferromagnetic"}, "notes_on_the_results": {"notes": ["The same calculation in plain r²SCAN gives 529.15 eV. Part of that difference is the core's own, and alike in all of the element's crystals.", "The hole leaves the supercell charged. The DFT code adds 0.42 eV for its periodic images, with the electrons' permittivity of 5.8 that it gives in PBEsol+U.", "The remaining notes are on the crystal's structure and ground state.", "The lowest calculated mixture of competing phases rests on the fitted energy of Ni, with which that metal's compounds are usually off by 0.1 eV for each of its atoms, and seldom by over 0.3. Alloys and other metal-rich compounds of Ni are left out in r²SCAN+U, and one of them might lower the mixture."]}, "run_times": {"this_property": ["HSE06 single point (4 atoms, 128 k-points, spin-polarised): 7 s on 16 vCPUs (AMD EPYC).", "PBEsol+U DFPT permittivity and Born charges with their ground state (4 atoms, 256 k-points, 256-point k-mesh for the field's response in a reduced basis, spin-polarised): 65 s on 4 vCPUs (AMD EPYC).", "pydefect, image-charge correction: 2 s on 4 vCPUs (AMD EPYC).", "HSE06 ΔSCF core-level binding energy from a ground state and a core-hole run (64 atoms, 2×2×2 k-mesh, spin-polarised): 28 min on 16 vCPUs (Intel Xeon).", "r²SCAN+U single point (4 atoms, 128 k-points, spin-polarised): 5 s on 4 vCPUs (AMD EPYC).", "r²SCAN single point (4 atoms, 128 k-points, spin-polarised): 5 s on 4 vCPUs (AMD EPYC).", "r²SCAN ΔSCF core-level binding energy from a ground state and a core-hole run (64 atoms, 2×2×2 k-mesh, spin-polarised): 57 s on 16 vCPUs (AMD EPYC).", "Together these used 7.7 vCPU-hours."]}}